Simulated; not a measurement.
{"formula": "CdSe", "space_group": "F-43m", "property": "the elastic constants, and the bulk, shear and Young's moduli", "method": {"name": "small strains, starting from the crystal as relaxed in r²SCAN", "program": "our DFT code", "run_in": "r²SCAN", "as_run": ["Our DFT code strained the relaxed crystal, in r²SCAN."], "in_general": "The cell is strained slightly along each independent direction, its atoms are relaxed, and the elastic constants are read from the stresses, in the ground state's own method and magnetic order. The moduli are Hill's means for a dense polycrystal at 0 K. They say how a perfect crystal gives at first, and nothing of when it yields or breaks. Our DFT code, VASP or ABINIT gives the forces and stresses, and our own scripts fit the constants to them. Outside our DFT code they also relax the atoms, and they correct VASP's stress for its cutoff."}, "notes": ["Our DFT code strained the relaxed crystal, in r²SCAN."], "values": {"bulk_modulus_in_GPa": 51, "shear_modulus_in_GPa": 15, "Young's_modulus_in_GPa": 42}, "structure": {"cell": {"a": 6.135}, "sites": [["Cd", "4a", 0, 0, 0], ["Se", "4c", 0.25, 0.25, 0.25]], "relaxed_in": "r²SCAN", "starting_structure": "a calculated one from the Materials Project"}, "notes_on_the_results": {"notes": ["Elastic constants in GPa (atoms relaxed under strains of about 1%): C₁₁ = 62.9, C₁₂ = 45.7, C₄₄ = 22.5.", "A polycrystal, by Hill's mean: bulk modulus 51.4 GPa, shear modulus 15.3 GPa, Young's modulus 41.7 GPa, Poisson's ratio 0.36."]}, "run_times": {"this_calculation": ["Our DFT code, r²SCAN relaxation in a fixed cell for the elastic constants, 2 runs (2 atoms, 7×7×7 k-mesh, 3 steps): 9 s each on 4 vCPUs (AMD EPYC)."]}}